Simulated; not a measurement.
{"formula": "NiRh3Se8", "space_group": "C2/m", "property": "electric field gradients and quadrupole couplings", "method": {"name": "r²SCAN+rVV10", "program": "our DFT code", "known_error": "In our tests on 74 crystals, 83 quadrupole couplings of various elements lay typically 10% from the measured ones, and within 25% four times in five, though small ones can be far off."}, "notes": ["The gradients are for atoms at rest. Vzz is the tensor's principal value of largest size. A coupling is the size of eQVzz/h, for the isotope's tabulated quadrupole moment Q (Stone, IAEA, INDC(NDS)-0833, 2021). A site's number counts its element's sites in the structure's order.", "The gradient at Ni is less sure than the known error says. In our repeats of gradients over 0.3 × 10²¹ V/m² that passed our other checks, our DFT code's and VASP's sizes differed by over a quarter at 17 of 48 sites of Ni and 12 of 44 of Ir, against 4% of all others."], "values": {"sites": {"Ni": {"Vzz_1e21_V_per_m2": 1.52, "asymmetry": 0.13, "Vzz_axis": "at 61° to its shortest bond (to Se)", "isotope": "61Ni", "quadrupole_coupling_size_MHz": 5.96, "highest_NQR_line_MHz": 2.99}, "Rh1": {"Vzz_1e21_V_per_m2": 2.6, "asymmetry": 0.27}, "Rh2": {"Vzz_1e21_V_per_m2": 2.84, "asymmetry": 0.17}, "Se1": {"Vzz_1e21_V_per_m2": 7.68, "asymmetry": 0.17}, "Se2": {"Vzz_1e21_V_per_m2": 4.35, "asymmetry": 0.16}, "Se3": {"Vzz_1e21_V_per_m2": 8.5, "asymmetry": 0.18}}}, "structure": {"cell": {"a": 10.038, "b": 7.265, "c": 8.044, "beta": 128.76}, "sites": [["Ni", "2a", 0, 0, 0], ["Rh", "2b", 0, 0.5, 0], ["Rh", "4f", 0.25, 0.25, 0.5], ["Se", "4i", 0.0352, 0, 0.3238], ["Se", "4i", 0.4647, 0, 0.6664], ["Se", "8j", 0.2063, 0.2431, 0.1624]], "relaxed_in": "r²SCAN+rVV10", "starting_structure": "a calculated one from the Alexandria database"}, "ground_state": {"method": "r²SCAN+rVV10", "program": "our DFT code", "energy_above_hull_meV_per_atom": 51, "magnetic_order": "none"}, "notes_on_the_results": {"notes": ["By Löwdin's projections, Ni's d orbitals hold 8.67 electrons, and dxy + dx²−y² − (dxz + dyz)/2 − dz² is 0.00, with z along the axis of Vzz. These counts move charge from anions to cations, so they compare only between sites with like neighbours, and to about 0.03 electron. A positive imbalance makes Vzz more positive, but uneven p orbitals, which aren't counted, often outweigh it.", "At Rh1, Rh2, Se1, Se2 and Se3, a coarser mesh of k-points may change the gradient by up to a quarter, or by 0.04 × 10²¹ V/m² where it is small."]}, "run_times": {"this_property": ["Our DFT code, r²SCAN+rVV10 single point with electric field gradients, 2 runs (12 atoms): 10 s (384 k-points) and 19 s (864 k-points) on 16 vCPUs (AMD EPYC).", "Our DFT code, r²SCAN+rVV10 single point (12 atoms, 384 k-points): 16 s on 16 vCPUs (AMD EPYC).", "Together these used 12 vCPU-minutes."]}}